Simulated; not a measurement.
{"formula": "K2Co(SeO4)2·2H2O", "space_group": "P-1", "property": "refractive index and optical absorption", "method": {"name": "r²SCAN+U by independent particles, moved to HSE06's gap, without excitons, local fields, phonons or spin–orbit coupling", "program": "dft", "known_error": "We have no test on magnets, and in our tests on 54 other crystals with direct gaps over 1.2 eV, it missed the refractive index measured below the gap by 3% on average."}, "notes": ["In a magnet one shift for all transitions is crude, and those within an ion's own shell, which colour many such crystals, are missing.", "The onsets share the error of HSE06's gap. In our tests on 44 magnetic insulators of 3d metals, HSE06 missed the measured gap, mostly an edge of absorption, by 0.7 eV on average, and was usually too wide.", "The remaining notes are on the crystal's structure and ground state.", "In our tests on oxides, the gap in r²SCAN with a U missed measured ones by 0.5 eV on average, and was about as often too wide as too narrow.", "r²SCAN+U can choose the wrong magnetic order, or give one to a crystal that really has none."], "structure": {"cell": {"a": 5.56, "b": 6.561, "c": 7.461, "alpha": 111.35, "beta": 96.8, "gamma": 105.17}, "sites": [["K", "2i", 0.2728, 0.6794, 0.2638], ["Co", "1a", 0, 0, 0], ["H", "2i", 0.1388, 0.9853, 0.6896], ["H", "2i", 0.1486, 0.1503, 0.3883], ["Se", "2i", 0.3674, 0.6958, 0.7748], ["O", "2i", 0.0287, 0.0044, 0.287], ["O", "2i", 0.1552, 0.7293, 0.9139], ["O", "2i", 0.2658, 0.4266, 0.6124], ["O", "2i", 0.357, 0.2577, 0.0788], ["O", "2i", 0.4013, 0.8785, 0.6685]], "relaxed_in": "r²SCAN+U (U = 2.3 eV on Co)", "starting_structure": "a measured one from the Crystallography Open Database"}, "values": {"refractive_index_at_long_wavelengths": 1.65, "electronic_permittivity": 2.72, "refractive_index_at_589_nm": 1.67, "refractive_index_at_589_nm_by_polarisation": {"at 14° from c": 1.64, "at 57° from a": 1.68, "at 33° from a": 1.69}, "birefringence_at_long_wavelengths": 0.038, "birefringence_at_589_nm": 0.041, "abbe_number": 49, "onset_of_direct_absorption_at_1_per_μm_eV": 5.31, "onset_above_band_gap_eV": 0.69, "onset_of_direct_absorption_at_10_per_μm_eV": 5.85, "direct_absorption_at_589_nm_per_μm": 0, "efficiency_of_an_ideal_solar_cell_0.5_μm_thick_by_direct_absorption_percent": 0.0}, "ground_state": {"method": "r²SCAN+U", "program": "dft", "energy_above_hull_meV_per_atom": 0, "magnetic_order": "antiferromagnetic"}, "notes_on_the_results": {"notes": ["Every transition is moved up by 0.94 eV, which makes the least direct gap 4.63 eV, as in HSE06. That is also its band gap, to within 0.02 eV.", "The transition across r²SCAN+U's least direct gap is forbidden or nearly so: its Kane energy 2|p|²/m is under 0.01 eV. The first transition at that point whose mean Kane energy is 1 eV or more lies 1.69 eV higher.", "Direct absorption that is under 1 per μm, but can still matter in a thick piece, begins at the least direct gap of 4.63 eV.", "Some polarisation reaches 1 per μm at 5.23 eV, and at 5.87 eV all of them do, a spread of 0.64 eV.", "Up to 12 eV, the mean ε₂, smoothed, has peaks of 0.62 at 5.9 eV, 1.8 at 7.6 eV, 2.8 at 9.6 eV and 2.7 at 11.7 eV."]}, "run_times": {"this_property": ["HSE06 single point with band energies (38 atoms, 12 k-points, bands at 2 k-points, spin-polarised): 14 min on 16 vCPUs (AMD EPYC).", "r²SCAN+U single point with independent-particle optics, 2 runs (38 atoms, 100 k-points, spin-polarised): 2.7 min (1 k-point for the optics, 73 empty bands) and 1.9 h (116 empty bands) on 16 vCPUs.", "Together these used 34 vCPU-hours."]}}